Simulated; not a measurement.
{"formula": "YOF", "space_group": "R-3m", "property": "a dopant's or impurity's charge states, levels and formation energy", "of": {"defect": "Se on O's site"}, "series": ["Guests on O's site in YOF (R-3m)", "Se on O's site in different crystals"], "results": {"r²SCAN": {"method": {"name": "r²SCAN supercell at one k-point, searched from several starting structures in PBEsol, corrected for its size, and set against HSE06's band edges, with the energies of the states that are stable or nearly so from a larger supercell of 132 atoms", "program": "VASP 6.6.1 for the supercells and the alignment of the band edges, and our DFT code for the host's permittivities, gap in HSE06 and competing phases, with our own scripts for the search, the relaxations and the size correction", "known_error": "As it's run here, against 16 measured levels of s and p elements on a site (12 in Si or Ge), this method was 0.09 eV off on average, or 7% of the gap (34% at worst), where guessing mid-gap is 31% off. That passed our mark. It gave no value for 2 more. The tests of the method as it's run here weren't blind: the calculation, and our rules for which values count, were refined after results on those cases had been seen, though nothing was fitted to them. Formation energies were checked only for 8 interstitial 3d metals in Si, and were 0.43 eV (16%) from measured ones on average, and mostly too low.", "formation_energies": "They are VASP's, all lowered by 0.16 eV, which is our DFT code's difference from it on single points at a charge of 0, each with its own elements. That is because VASP's PAW files here are lighter. At a charge of +6 the shifted energy still lies about 0.18 eV above our DFT code's."}, "values": {"host_band_gap_in_HSE06_eV": 6.64, "stable_charges": [6, 4, 2, 0, -1, -2, -3, -4], "further_charges_may_be_stable": true, "transition_levels": [{"charges": "+6/+4", "above_valence_band_eV": 1.46, "below_conduction_band_eV": 5.18}, {"charges": "+4/+2", "above_valence_band_eV": 1.65, "below_conduction_band_eV": 4.99}, {"charges": "+2/0", "above_valence_band_eV": 1.97, "below_conduction_band_eV": 4.67}, {"charges": "0/-1", "above_valence_band_eV": 5.9, "below_conduction_band_eV": 0.74}, {"charges": "-1/-2", "above_valence_band_eV": 6.1, "below_conduction_band_eV": 0.54}, {"charges": "-2/-3", "above_valence_band_eV": 6.4, "below_conduction_band_eV": 0.24}, {"charges": "-3/-4", "above_valence_band_eV": 6.56, "below_conduction_band_eV": 0.08}], "formation_energy_with_fermi_level_at_valence_band_top_eV": {"+6": -6.75, "+5": -4.6, "+4": -3.83, "+3": -1.56, "+2": -0.52, "+1": 1.77, "0": 3.41, "-1": 9.31, "-2": 15.4, "-3": 21.8, "-4": 28.37}, "formation_energy_with_fermi_level_in_mid_gap_eV": 3.41, "growth_for_these_energies": {"favours_the_defect": "most", "chemical_potentials_from_elements_at_0_K_eV": {"Se": 0.0, "O": -2.71}, "in_equilibrium_with": ["solid Y₂O₂Se from the Materials Project", "solid Y₃O₂F₅ (structure by analogy)"]}, "unpaired_electrons": {"+6": 0, "+4": 0, "+2": 0, "0": 0, "-1": 1, "-2": 0, "-3": 1, "-4": 0}, "capture_of_a_carrier": {"charge_before": 2, "captures": "electron", "zero_phonon_line_eV": 4.35, "relaxation_energy_eV": 2.88, "mean_phonon_energy_meV": 44, "huang_rhys_factor": 65.1, "classical_barrier_to_nonradiative_capture_eV": 0.19, "emission_peak_if_radiative_eV": 1.47, "emission_width_at_300_K_eV": 1.01}}, "bader_charges": {"method": "Bader's partition of r²SCAN's density in our DFT code, on VASP's structures and spins, in units of e. They are usually much smaller than formal charges.", "by_the_cell's_charge": {"+6": {"guest": 1.99, "atom_that_it_replaces": -1.44, "nearest_neighbours": [{"element": "O", "count": 3, "mean_charge": -1.21, "in_the_perfect_crystal": -1.44}]}, "+4": {"guest": 0.81, "atom_that_it_replaces": -1.44, "nearest_neighbours": [{"element": "O", "count": 2, "mean_charge": -1.22, "in_the_perfect_crystal": -1.44}]}, "+2": {"guest": -0.17, "atom_that_it_replaces": -1.44, "nearest_neighbours": [{"element": "O", "count": 1, "mean_charge": -1.17, "in_the_perfect_crystal": -1.44}]}, "0": {"guest": -1.19, "atom_that_it_replaces": -1.44, "nearest_neighbours": [{"element": "Y", "count": 4, "mean_charge": 2.21, "in_the_perfect_crystal": 2.29}, {"element": "O", "count": 3, "mean_charge": -1.44, "in_the_perfect_crystal": -1.44}, {"element": "F", "count": 3, "mean_charge": -0.84, "in_the_perfect_crystal": -0.85}]}, "−1": {"guest": -1.21, "atom_that_it_replaces": -1.44, "nearest_neighbours": [{"element": "Y", "count": 4, "mean_charge": 2.12, "in_the_perfect_crystal": 2.29}, {"element": "O", "count": 2, "mean_charge": -1.45, "in_the_perfect_crystal": -1.44}, {"element": "F", "count": 3, "mean_charge": -0.85, "in_the_perfect_crystal": -0.85}]}, "−2": {"guest": -1.23, "atom_that_it_replaces": -1.44, "nearest_neighbours": [{"element": "Y", "count": 4, "mean_charge": 2.03, "in_the_perfect_crystal": 2.29}, {"element": "O", "count": 2, "mean_charge": -1.46, "in_the_perfect_crystal": -1.44}, {"element": "F", "count": 3, "mean_charge": -0.85, "in_the_perfect_crystal": -0.85}]}, "−3": {"guest": -1.25, "atom_that_it_replaces": -1.44, "nearest_neighbours": [{"element": "Y", "count": 4, "mean_charge": 1.95, "in_the_perfect_crystal": 2.29}, {"element": "O", "count": 2, "mean_charge": -1.47, "in_the_perfect_crystal": -1.44}, {"element": "F", "count": 3, "mean_charge": -0.85, "in_the_perfect_crystal": -0.85}]}, "−4": {"guest": -1.27, "atom_that_it_replaces": -1.44, "nearest_neighbours": [{"element": "Y", "count": 4, "mean_charge": 1.86, "in_the_perfect_crystal": 2.29}, {"element": "O", "count": 2, "mean_charge": -1.47, "in_the_perfect_crystal": -1.44}, {"element": "F", "count": 3, "mean_charge": -0.85, "in_the_perfect_crystal": -0.85}]}}}, "second_code": {"method": "Our DFT code repeated the stable states in r²SCAN as single points on VASP's structures and spins, with its own PAW files and its own energies of the elements. It then searched each for a lower electronic state, with the spin free and the atoms held. The structures, the band edges, any change in a larger supercell and any hydrogen-like estimate are taken from the first calculation, so those aren't checked.", "levels_above_valence_band": {"(+6/+4)": {"VASP_eV": 1.46, "dft_eV": 1.52, "difference_as_percent_of_the_gap": 0.8}, "(+4/+2)": {"VASP_eV": 1.65, "difference_as_percent_of_the_gap": 0.2}, "(+2/0)": {"VASP_eV": 1.97, "dft_eV": 1.98, "difference_as_percent_of_the_gap": 0.3}, "(0/−1)": {"VASP_eV": 5.9, "dft_eV": 5.88, "difference_as_percent_of_the_gap": -0.3}, "(−1/−2)": {"VASP_eV": 6.1, "dft_eV": 6.07, "difference_as_percent_of_the_gap": -0.4}, "(−2/−3)": {"VASP_eV": 6.4, "dft_eV": 6.36, "difference_as_percent_of_the_gap": -0.6}, "(−3/−4)": {"VASP_eV": 6.56, "dft_eV": 6.52, "difference_as_percent_of_the_gap": -0.6}}, "formation_energy_from_the_elements_in_mid_gap": {"VASP_eV": 6.27, "dft_eV": 6.12, "difference_as_percent": -2.5}, "search_by_charge": {"+6": "It found no state more than 0.05 eV lower.", "+4": "It found no state more than 0.05 eV lower.", "+2": "It found no state more than 0.05 eV lower.", "0": "It found no state more than 0.05 eV lower.", "−1": "It found no state more than 0.05 eV lower.", "−2": "It found no state more than 0.05 eV lower.", "−3": "It found no state more than 0.05 eV lower.", "−4": "It found no state more than 0.05 eV lower."}}, "g0w0": {"method": "Our DFT code ran G₀W₀ from r²SCAN, without spin–orbit coupling, on the host's own cell, with a k-mesh of 8×8×4, and on the defect's closed shells, with the supercell's 66 sites and one k-point. A closed shell's quasiparticle gives the level with the atoms held, and our own code corrects that for the cell's size, taking its charge as a point. VASP's energy of the relaxation that follows is added where an electron leaves, and subtracted where one arrives. A level that takes several electrons at once is the mean of its steps. These levels weren't converged in the cell's size or checked against measurements, and a d or f level can depend strongly on the functional from which G₀W₀ starts.", "host's_gap_eV": 7.62, "levels": {"(+6/+4)": {"r²SCAN's_level_as_percent_of_HSE06's_gap": 22, "G₀W₀'s_level_above_its_valence_band_eV": 1.73, "as_percent_of_its_gap": 23, "steps": [{"from_charge": 6, "to_charge": 5, "G₀W₀'s_level_with_the_atoms_held_eV": 5.0, "change_in_a_larger_supercell_eV": -0.14}, {"from_charge": 4, "to_charge": 5, "G₀W₀'s_level_with_the_atoms_held_eV": -0.41, "change_in_a_larger_supercell_eV": 0.2}]}, "(+4/+2)": {"r²SCAN's_level_as_percent_of_HSE06's_gap": 25, "doubt": "Our DFT code warned of this quasiparticle, or it mixes several of r²SCAN's orbitals.", "G₀W₀'s_level_above_its_valence_band_eV": 1.88, "as_percent_of_its_gap": 25, "steps": [{"from_charge": 4, "to_charge": 3, "G₀W₀'s_level_with_the_atoms_held_eV": 5.17, "change_in_a_larger_supercell_eV": 0.02}, {"from_charge": 2, "to_charge": 3, "G₀W₀'s_level_with_the_atoms_held_eV": -0.12, "r²SCAN's_relaxation_energy_eV": 1.2, "change_in_a_larger_supercell_eV": -0.07}]}, "(+2/0)": {"r²SCAN's_level_as_percent_of_HSE06's_gap": 30, "G₀W₀'s_level_above_its_valence_band_eV": 2.38, "as_percent_of_its_gap": 31, "steps": [{"from_charge": 2, "to_charge": 1, "G₀W₀'s_level_with_the_atoms_held_eV": 5.58, "r²SCAN's_relaxation_energy_eV": 2.88, "change_in_a_larger_supercell_eV": 0.11}, {"from_charge": 0, "to_charge": 1, "G₀W₀'s_level_with_the_atoms_held_eV": 0.99, "r²SCAN's_relaxation_energy_eV": 0.97}]}, "(0/−1)": {"r²SCAN's_level_as_percent_of_HSE06's_gap": 89, "G₀W₀'s_level_above_its_valence_band_eV": 6.75, "as_percent_of_its_gap": 89, "steps": [{"from_charge": 0, "to_charge": -1, "G₀W₀'s_level_with_the_atoms_held_eV": 7.43, "r²SCAN's_relaxation_energy_eV": 0.74, "change_in_a_larger_supercell_eV": 0.06}]}, "(−2/−3)": {"r²SCAN's_level_as_percent_of_HSE06's_gap": 96, "G₀W₀'s_level_above_its_valence_band_eV": 7.19, "as_percent_of_its_gap": 94, "steps": [{"from_charge": -2, "to_charge": -3, "G₀W₀'s_level_with_the_atoms_held_eV": 7.96, "r²SCAN's_relaxation_energy_eV": 0.93, "change_in_a_larger_supercell_eV": 0.16}]}}}}, "HSE06": {"method": {"name": "HSE06 supercell at one k-point, with the atoms relaxed from where r²SCAN left them after a search in PBEsol, and corrected for its size, with r²SCAN's changes of energy in a larger supercell of 132 atoms", "program": "Our DFT code, after the semilocal runs in VASP 6.6.1, with our own scripts for the search, the relaxations and the size correction", "known_error": "As it's run here, against 18 measured levels of s and p elements on a site (13 in Si or Ge), this method was 0.08 eV off on average, or 9% of the gap (36% at worst), and mostly too high, where guessing mid-gap is 32% off. That passed our mark. The tests of the method as it's run here weren't blind: the calculation, and our rules for which values count, were refined after results on those cases had been seen, though nothing was fitted to them."}, "values": {"host_band_gap_eV": 6.64, "stable_charges": [6, 4, 2, 0, -1, -2, -3, -4], "further_charges_may_be_stable": true, "transition_levels": [{"charges": "+6/+4", "above_valence_band_eV": 1.65, "below_conduction_band_eV": 4.99}, {"charges": "+4/+2", "above_valence_band_eV": 1.69, "below_conduction_band_eV": 4.95}, {"charges": "+2/0", "above_valence_band_eV": 2.13, "below_conduction_band_eV": 4.51}, {"charges": "0/-1", "above_valence_band_eV": 5.96, "below_conduction_band_eV": 0.68}, {"charges": "-1/-2", "above_valence_band_eV": 6.13, "below_conduction_band_eV": 0.51}, {"charges": "-2/-3", "above_valence_band_eV": 6.43, "below_conduction_band_eV": 0.21}, {"charges": "-3/-4", "above_valence_band_eV": 6.57, "below_conduction_band_eV": 0.07}], "capture_of_a_carrier": {"charge_before": -1, "captures": "hole", "zero_phonon_line_eV": 5.96, "relaxation_energy_eV": 1.13, "mean_phonon_energy_meV": 57, "huang_rhys_factor": 19.7, "classical_barrier_to_nonradiative_capture_eV": 5.19, "emission_peak_if_radiative_eV": 4.84, "emission_width_at_300_K_eV": 0.67}}}, "DD-RSH-CAM": {"method": {"name": "DD-RSH-CAM supercell at one k-point, with the atoms relaxed from where r²SCAN left them after a search in PBEsol, and corrected for its size, with r²SCAN's changes of energy in a larger supercell of 132 atoms", "program": "Our DFT code, after the semilocal runs in VASP 6.6.1, with our own scripts for the search, the relaxations and the size correction", "known_error": "As it's run here, against 16 measured levels of s and p elements on a site (13 in Si or Ge), this method was 0.10 eV off on average, or 10% of the gap (42% at worst), and mostly too high, where guessing mid-gap is 31% off. That passed our mark. It gave no value for 2 more. The tests of the method as it's run here weren't blind: the calculation, and our rules for which values count, were refined after results on those cases had been seen, though nothing was fitted to them."}, "values": {"host_band_gap_eV": 8.52, "stable_charges": [6, 2, 0, -1, -2, -3, -4], "further_charges_may_be_stable": true, "transition_levels": [{"charges": "+6/+2", "above_valence_band_eV": 2.89, "below_conduction_band_eV": 5.63}, {"charges": "+2/0", "above_valence_band_eV": 3.35, "below_conduction_band_eV": 5.18}, {"charges": "0/-1", "above_valence_band_eV": 7.22, "below_conduction_band_eV": 1.31}, {"charges": "-1/-2", "above_valence_band_eV": 7.44, "below_conduction_band_eV": 1.09}, {"charges": "-2/-3", "above_valence_band_eV": 7.68, "below_conduction_band_eV": 0.84}, {"charges": "-3/-4", "above_valence_band_eV": 7.85, "below_conduction_band_eV": 0.67}], "capture_of_a_carrier": {"charge_before": -1, "captures": "hole", "zero_phonon_line_eV": 7.22, "relaxation_energy_eV": 1.24, "mean_phonon_energy_meV": 59, "huang_rhys_factor": 21.1, "classical_barrier_to_nonradiative_capture_eV": 7.19, "emission_peak_if_radiative_eV": 5.98, "emission_width_at_300_K_eV": 0.71}}}}, "formation_energy_from_the_elements_in_mid_gap": {"about": "The guest comes from its element at 0 K, and any atom that it replaces returns to its own, so no compound limits their chemical potentials. The Fermi level is in the middle of HSE06's gap, and each method has its own lowest charge there. The elements have r²SCAN's structures and magnetic orders in each method, but for weak moments and moves worth under 0.05 eV, and any change that r²SCAN found in a larger supercell is added in each. Unless it's noted otherwise, the r²SCAN and rev-vdW-DF2 values are VASP's, shifted by our DFT code's difference from it on single points in r²SCAN. The HSE06 value comes from the same code and supercells as its levels, with no dispersion forces. The rev-vdW-DF2 value comes from single points in VASP on r²SCAN's structures and spins, at each charge within 0.5 eV of the lowest in r²SCAN. HSE06's and rev-vdW-DF2's formation energies haven't been checked against measurements.", "r²SCAN": {"program": "VASP, shifted towards our DFT code", "charge": 0, "energy_eV": 6.12}, "HSE06": {"program": "our DFT code", "charge": 0, "energy_eV": 5.86, "by_charge_with_fermi_level_at_valence_band_top_eV": {"+6": -5.08, "+4": -1.79, "+2": 1.6, "0": 5.86, "−1": 11.82, "−2": 17.95, "−3": 24.39, "−4": 30.96}}, "rev-vdW-DF2": {"program": "VASP, shifted towards our DFT code", "charge": 0, "energy_eV": 6.19}, "agreement": {"on_the_sign": "they agree", "spread_eV": 0.33, "spread_as_percent_of_the_mean_size": 5}}, "explaining_quantities": {"about": "These are for the first supercell, and the charges that came out stable, except those whose energy is only an estimate. Each functional relaxes from the last one's structure, and stops once it's predicted to gain under 8 meV more (16 in r²SCAN, after its first step), so distances may be a few hundredths of an Å off its own minimum, or still the last one's. One k-point can split bonds that should be equal, by as much as 6% for a soft centre in a narrow gap, and so a splitting of that size doesn't show a real distortion. A guest's move off its site may be false too. Orbitals are Kohn–Sham ones at the supercell's one k-point, which misses the band edges, and count from that functional's own valence-band top with no correction for the cell's charge, so they aren't transition levels. The nearest atoms needn't all be bonded.", "host_band_edges_on_r²SCAN's_structure_with_the_mean_potentials_aligned": {"r²SCAN": {"valence_band_top_eV": 0.0, "conduction_band_bottom_eV": 5.5}, "HSE06": {"valence_band_top_eV": -0.74, "conduction_band_bottom_eV": 5.89}}, "host_static_permittivity_in_r²SCAN_principal_values": [11.8, 12.6, 12.6], "r²SCAN": {"moments_and_shares": "within VASP's atomic spheres", "nearest_atoms_of_the_replaced_atom_Å": {"Y": [2.26, 2.26, 2.26, 2.27], "F": [2.72, 2.72, 2.72], "O": [2.78, 2.78, 2.78]}, "by_charge": {"+6": {"nearest_atoms_Å": {"O": [1.72, 1.79, 2.4, 2.85], "F": [2.49, 2.58], "Y": [2.88, 2.93, 2.96]}, "guest_off_its_site_Å": 2.26, "largest_move_of_a_host_atom_Å": 2.81, "the_cell's_moment_μB": 0, "highest_filled_orbital": {"eV": -0.03, "percent_on_the_guest": 0}, "lowest_empty_orbital": {"eV": 4.5, "percent_on_the_guest": 37}}, "+4": {"nearest_atoms_Å": {"O": [1.86, 2.45, 2.47, 2.89], "F": [2.66, 2.69], "Y": [2.79, 2.79, 2.87]}, "guest_off_its_site_Å": 1.95, "largest_move_of_a_host_atom_Å": 0.65, "the_cell's_moment_μB": 0, "highest_filled_orbital": {"eV": 0.7, "percent_on_the_guest": 37}, "lowest_empty_orbital": {"eV": 4.17, "percent_on_the_guest": 36}}, "+2": {"nearest_atoms_Å": {"O": [3.05, 3.05], "Y": [2.61, 2.63, 2.66, 2.9], "F": [2.71, 2.78, 2.85]}, "guest_off_its_site_Å": 0.4, "largest_move_of_a_host_atom_Å": 1.23, "the_cell's_moment_μB": 0, "highest_filled_orbital": {"eV": 0.49, "percent_on_the_guest": 39}, "lowest_empty_orbital": {"eV": 3.9, "percent_on_the_guest": 37}}, "0": {"no_atom_moved_in_this_functional": true, "nearest_atoms_Å": {"Y": [2.56, 2.57, 2.57, 2.76], "F": [2.78, 2.79, 2.82], "O": [3.06, 3.1, 3.12]}, "guest_off_its_site_Å": 0.46, "largest_move_of_a_host_atom_Å": 0.4, "the_cell's_moment_μB": 0, "highest_filled_orbital": {"eV": 0.89, "percent_on_the_guest": 48}, "lowest_empty_orbital": {"eV": 5.38, "percent_on_the_guest": 1}}, "-1": {"nearest_atoms_Å": {"Y": [2.57, 2.58, 2.6, 2.76], "F": [2.8, 2.8, 2.85], "O": [3.03, 3.08, 3.14]}, "guest_off_its_site_Å": 0.47, "largest_move_of_a_host_atom_Å": 0.53, "the_cell's_moment_μB": 1, "moment_on_the_guest_μB": 0.0, "highest_filled_orbital": {"eV": 4.22, "percent_on_the_guest": 1}, "lowest_empty_orbital": {"eV": 5.2, "percent_on_the_guest": 1}}, "-2": {"nearest_atoms_Å": {"Y": [2.58, 2.58, 2.61, 2.77], "F": [2.8, 2.81, 2.86, 3.2], "O": [3.02, 3.09, 3.16]}, "guest_off_its_site_Å": 0.48, "largest_move_of_a_host_atom_Å": 0.57, "the_cell's_moment_μB": 0, "highest_filled_orbital": {"eV": 4.36, "percent_on_the_guest": 1}, "lowest_empty_orbital": {"eV": 5.49, "percent_on_the_guest": 2}}, "-3": {"nearest_atoms_Å": {"Y": [2.59, 2.63, 2.64, 2.79], "F": [2.83, 2.83, 2.89], "O": [3.06, 3.06, 3.18]}, "guest_off_its_site_Å": 0.49, "largest_move_of_a_host_atom_Å": 0.62, "the_cell's_moment_μB": 1, "moment_on_the_guest_μB": 0.0, "highest_filled_orbital": {"eV": 4.36, "percent_on_the_guest": 1}, "lowest_empty_orbital": {"eV": 5.23, "percent_on_the_guest": 1}}, "-4": {"nearest_atoms_Å": {"Y": [2.61, 2.64, 2.65, 2.81], "F": [2.82, 2.82, 2.89, 3.23], "O": [3.02, 3.08, 3.19]}, "guest_off_its_site_Å": 0.49, "largest_move_of_a_host_atom_Å": 0.69, "the_cell's_moment_μB": 0, "highest_filled_orbital": {"eV": 4.37, "percent_on_the_guest": 1}, "lowest_empty_orbital": {"eV": 5.73, "percent_on_the_guest": 2}}}}, "HSE06": {"moments_and_shares": "Hirshfeld's and Voronoi's, in our DFT code", "nearest_atoms_of_the_replaced_atom_Å": {"Y": [2.26, 2.26, 2.26, 2.26], "F": [2.72, 2.72, 2.72], "O": [2.78, 2.78, 2.78]}, "by_charge": {"+6": {"nearest_atoms_Å": {"O": [1.76, 2.41, 2.87], "F": [2.48, 2.56], "Y": [2.87, 2.91, 2.95]}, "guest_off_its_site_Å": 2.24, "largest_move_of_a_host_atom_Å": 2.81, "the_cell's_moment_μB": 0, "highest_filled_orbital": {"eV": -0.05, "percent_on_the_guest": 0}, "lowest_empty_orbital": {"eV": 5.85, "percent_on_the_guest": 33}}, "+4": {"nearest_atoms_Å": {"O": [2.46, 2.48, 2.9], "F": [2.66, 2.7], "Y": [2.79, 2.79, 2.87]}, "guest_off_its_site_Å": 1.95, "largest_move_of_a_host_atom_Å": 0.68, "the_cell's_moment_μB": 0, "highest_filled_orbital": {"eV": 0.94, "percent_on_the_guest": 42}, "lowest_empty_orbital": {"eV": 5.67, "percent_on_the_guest": 31}}, "+2": {"nearest_atoms_Å": {"O": [1.83, 3.04, 3.05], "Y": [2.61, 2.64, 2.67, 2.89], "F": [2.72, 2.79, 2.85]}, "guest_off_its_site_Å": 0.39, "largest_move_of_a_host_atom_Å": 1.25, "the_cell's_moment_μB": 0, "highest_filled_orbital": {"eV": 0.74, "percent_on_the_guest": 48}, "lowest_empty_orbital": {"eV": 5.33, "percent_on_the_guest": 36}}, "0": {"nearest_atoms_Å": {"Y": [2.57, 2.57, 2.58, 2.74], "F": [2.79, 2.79, 2.83], "O": [3.04, 3.08, 3.1]}, "guest_off_its_site_Å": 0.45, "largest_move_of_a_host_atom_Å": 0.4, "the_cell's_moment_μB": 0, "highest_filled_orbital": {"eV": 1.19, "percent_on_the_guest": 58}, "lowest_empty_orbital": {"eV": 6.51, "percent_on_the_guest": 3}}, "-1": {"nearest_atoms_Å": {"Y": [2.58, 2.58, 2.6, 2.76], "F": [2.8, 2.8, 2.85], "O": [3.04, 3.07, 3.14]}, "guest_off_its_site_Å": 0.48, "largest_move_of_a_host_atom_Å": 0.53, "the_cell's_moment_μB": 1, "moment_on_the_guest_μB": 0.01, "highest_filled_orbital": {"eV": 4.87, "percent_on_the_guest": 2}, "lowest_empty_orbital": {"eV": 6.37, "percent_on_the_guest": 2}}, "-2": {"nearest_atoms_Å": {"Y": [2.59, 2.59, 2.6, 2.78], "F": [2.8, 2.81, 2.87, 3.2], "O": [3.0, 3.09, 3.15]}, "guest_off_its_site_Å": 0.49, "largest_move_of_a_host_atom_Å": 0.56, "the_cell's_moment_μB": 0, "highest_filled_orbital": {"eV": 4.97, "percent_on_the_guest": 1}, "lowest_empty_orbital": {"eV": 6.59, "percent_on_the_guest": 4}}, "-3": {"nearest_atoms_Å": {"Y": [2.6, 2.63, 2.64, 2.8], "F": [2.82, 2.84, 2.89], "O": [3.06, 3.06, 3.17]}, "guest_off_its_site_Å": 0.51, "largest_move_of_a_host_atom_Å": 0.63, "the_cell's_moment_μB": 1, "moment_on_the_guest_μB": 0.01, "highest_filled_orbital": {"eV": 4.94, "percent_on_the_guest": 1}, "lowest_empty_orbital": {"eV": 6.38, "percent_on_the_guest": 2}}, "-4": {"nearest_atoms_Å": {"Y": [2.61, 2.64, 2.65, 2.8], "F": [2.82, 2.83, 2.9, 3.24], "O": [3.02, 3.07, 3.17]}, "guest_off_its_site_Å": 0.49, "largest_move_of_a_host_atom_Å": 0.7, "the_cell's_moment_μB": 0, "highest_filled_orbital": {"eV": 4.93, "percent_on_the_guest": 1}, "lowest_empty_orbital": {"eV": 6.81, "percent_on_the_guest": 5}}}}, "DD-RSH-CAM": {"moments_and_shares": "Hirshfeld's and Voronoi's, in our DFT code", "nearest_atoms_of_the_replaced_atom_Å": {"Y": [2.26, 2.26, 2.26, 2.26], "F": [2.72, 2.72, 2.72], "O": [2.77, 2.77, 2.77]}, "by_charge": {"+6": {"nearest_atoms_Å": {"O": [1.68, 1.72, 2.46, 2.89], "F": [2.49, 2.56], "Y": [2.88, 2.91, 2.94]}, "largest_move_of_a_host_atom_Å": 2.8, "the_cell's_moment_μB": 0, "highest_filled_orbital": {"eV": -0.07, "percent_on_the_guest": 2}, "lowest_empty_orbital": {"eV": 8.01, "percent_on_the_guest": 30}}, "+2": {"nearest_atoms_Å": {"O": [1.8, 3.06, 3.07], "Y": [2.63, 2.65, 2.67, 2.92], "F": [2.76, 2.81, 2.87]}, "guest_off_its_site_Å": 0.43, "largest_move_of_a_host_atom_Å": 1.3, "the_cell's_moment_μB": 0, "highest_filled_orbital": {"eV": 1.02, "percent_on_the_guest": 54}, "lowest_empty_orbital": {"eV": 7.36, "percent_on_the_guest": 35}}, "0": {"nearest_atoms_Å": {"Y": [2.57, 2.58, 2.58, 2.76], "F": [2.81, 2.82, 2.86], "O": [3.05, 3.1, 3.12]}, "guest_off_its_site_Å": 0.45, "largest_move_of_a_host_atom_Å": 0.44, "the_cell's_moment_μB": 0, "highest_filled_orbital": {"eV": 1.44, "percent_on_the_guest": 61}, "lowest_empty_orbital": {"eV": 8.36, "percent_on_the_guest": 4}}, "-1": {"nearest_atoms_Å": {"Y": [2.59, 2.59, 2.61, 2.79], "F": [2.82, 2.82, 2.88, 3.23], "O": [3.05, 3.09, 3.16]}, "guest_off_its_site_Å": 0.49, "largest_move_of_a_host_atom_Å": 0.54, "the_cell's_moment_μB": 1, "moment_on_the_guest_μB": 0.01, "highest_filled_orbital": {"eV": 5.47, "percent_on_the_guest": 2}, "lowest_empty_orbital": {"eV": 8.21, "percent_on_the_guest": 2}}, "-2": {"nearest_atoms_Å": {"Y": [2.6, 2.6, 2.63, 2.79], "F": [2.83, 2.84, 2.9, 3.22], "O": [3.02, 3.09, 3.16]}, "guest_off_its_site_Å": 0.5, "largest_move_of_a_host_atom_Å": 0.59, "the_cell's_moment_μB": 0, "highest_filled_orbital": {"eV": 5.65, "percent_on_the_guest": 1}, "lowest_empty_orbital": {"eV": 8.45, "percent_on_the_guest": 4}}, "-3": {"nearest_atoms_Å": {"Y": [2.62, 2.63, 2.66, 2.81], "F": [2.85, 2.86, 2.92, 3.26], "O": [3.05, 3.07, 3.19]}, "guest_off_its_site_Å": 0.51, "largest_move_of_a_host_atom_Å": 0.66, "the_cell's_moment_μB": 1, "moment_on_the_guest_μB": 0.01, "highest_filled_orbital": {"eV": 5.64, "percent_on_the_guest": 1}, "lowest_empty_orbital": {"eV": 8.23, "percent_on_the_guest": 2}}, "-4": {"nearest_atoms_Å": {"Y": [2.63, 2.66, 2.66, 2.83], "F": [2.85, 2.86, 2.93, 3.25], "O": [3.02, 3.08, 3.19]}, "guest_off_its_site_Å": 0.51, "largest_move_of_a_host_atom_Å": 0.72, "the_cell's_moment_μB": 0, "highest_filled_orbital": {"eV": 5.63, "percent_on_the_guest": 1}, "lowest_empty_orbital": {"eV": 8.69, "percent_on_the_guest": 5}}}}}, "structure": {"host": {"relaxed_in": "r²SCAN", "relaxed_by": "our DFT code", "cell": {"a": 3.796, "c": 18.899}, "sites": [["Y", "6c", 0, 0, 0.2415], ["O", "6c", 0, 0, 0.1213], ["F", "6c", 0, 0, 0.3695]], "starting_structure": "a measured one from the Crystallography Open Database"}, "defect_in_r²SCAN": {"supercell_vectors_Å": [[7.592, -6.575, 0.0], [-7.592, -2.192, 6.3], [-1.898, -7.671, -6.3]], "the_16_nearest_atoms_from_the_guest_by_charge_Å": {"+6": [["O", 0.39, -0.25, 1.65], ["O", 1.51, 0.62, -0.55], ["O", 0.19, -1.71, -0.5], ["O", -0.23, 2.3, 0.64], ["F", -2.15, -0.99, 0.78], ["F", -0.24, 0.07, -2.56], ["O", -2.33, 1.29, -1.03], ["Y", 1.77, 1.64, 1.56], ["Y", 1.82, -1.09, -2.02], ["Y", -0.44, -2.41, 1.66], ["Y", -2.31, 1.45, 1.26], ["Y", -0.48, 2.52, -1.7], ["Y", -2.42, -0.78, -1.82], ["F", 3.32, 0.14, 2.14], ["O", 3.41, -1.96, -0.92], ["F", -1.99, 1.11, 3.49]], "+4": [["O", -1.42, -1.04, 0.58], ["O", 1.46, -0.96, 0.62], ["O", -1.85, 1.4, -0.79], ["O", 1.87, 1.42, -0.78], ["F", 0.0, 0.34, 2.64], ["F", 0.06, 0.37, -2.66], ["Y", -2.11, -0.62, -1.71], ["Y", 2.15, -0.61, -1.68], ["Y", 0.04, -2.13, 1.93], ["O", 0.04, 2.75, 0.9], ["Y", -1.8, 1.69, 1.55], ["Y", 1.89, 1.66, 1.51], ["Y", 0.05, 2.7, -1.45], ["F", -1.54, -2.71, -2.25], ["F", 1.63, -2.71, -2.2], ["O", 0.06, -3.96, 0.85]], "+2": [["O", 0.01, -1.31, 1.31], ["Y", -2.24, 1.33, -0.16], ["Y", 2.29, 1.29, -0.21], ["Y", 0.02, -2.62, -0.46], ["F", 0.0, 2.37, -1.31], ["F", 1.99, -1.43, -1.31], ["F", -1.94, -1.58, -1.36], ["Y", 0.03, 0.21, 2.89], ["O", 1.94, 1.1, 2.07], ["O", -1.91, 1.13, 2.1], ["F", -1.95, 0.96, -2.43], ["F", 1.98, 0.99, -2.47], ["F", 0.05, -2.33, -2.69], ["O", -3.82, -0.06, 0.34], ["O", 3.89, 0.0, 0.37], ["O", -1.79, -3.44, 0.51]], "0": [["Y", -2.2, 1.31, -0.11], ["Y", -0.02, -2.57, -0.14], ["Y", 2.21, 1.31, -0.13], ["Y", 0.0, -0.01, 2.76], ["F", 2.08, -1.34, -1.28], ["F", 0.02, 2.48, -1.27], ["F", -2.04, -1.46, -1.28], ["O", 0.0, -2.2, 2.12], ["O", 1.93, 1.12, 2.15], ["O", -1.95, 1.12, 2.16], ["F", -1.95, 1.04, -2.42], ["F", 1.99, 1.07, -2.44], ["F", 0.04, -2.3, -2.51], ["O", -3.84, -0.02, 0.43], ["O", 3.87, 0.04, 0.45], ["O", -1.94, 3.38, 0.47]], "-1": [["Y", -2.25, 1.24, -0.14], ["Y", -0.1, -2.57, -0.15], ["Y", 2.23, 1.33, -0.03], ["Y", -0.11, -0.05, 2.75], ["F", 1.9, -1.57, -1.32], ["F", -0.32, 2.46, -1.29], ["F", -2.17, -1.38, -1.25], ["O", 1.77, 1.04, 2.23], ["O", -0.1, -2.24, 2.11], ["O", -2.04, 1.06, 2.14], ["F", 1.9, 1.04, -2.38], ["F", -2.08, 0.99, -2.48], ["F", -0.15, -2.35, -2.53], ["O", 3.78, -0.12, 0.41], ["O", 1.77, 3.4, 0.42], ["O", -2.08, 3.31, 0.49]], "-2": [["Y", -2.27, 1.22, -0.15], ["Y", -0.12, -2.58, -0.15], ["Y", 2.24, 1.33, 0.02], ["Y", -0.14, -0.07, 2.77], ["F", 1.87, -1.61, -1.32], ["F", -0.4, 2.46, -1.3], ["F", -2.18, -1.38, -1.23], ["O", 1.71, 1.0, 2.28], ["O", -0.12, -2.26, 2.11], ["O", -2.07, 1.05, 2.14], ["F", 1.89, 1.04, -2.37], ["F", -2.1, 0.98, -2.47], ["F", -0.18, -2.37, -2.52], ["O", 3.75, -0.17, 0.38], ["O", 1.71, 3.4, 0.39], ["O", -2.11, 3.29, 0.5]], "-3": [["Y", -2.3, 1.2, -0.12], ["Y", 0.02, -2.63, -0.03], ["Y", 2.19, 1.48, 0.03], ["Y", -0.11, 0.03, 2.79], ["F", 0.16, 2.52, -1.27], ["F", 1.88, -1.65, -1.32], ["F", -2.42, -0.93, -1.27], ["O", -0.04, -2.12, 2.2], ["O", 1.72, 1.12, 2.28], ["O", -2.03, 1.12, 2.17], ["F", 2.07, 0.99, -2.3], ["F", -0.29, -2.31, -2.38], ["F", -1.96, 1.25, -2.44], ["O", 3.73, -0.05, 0.39], ["O", -2.06, -3.25, 0.38], ["O", -2.01, 3.3, 0.44]], "-4": [["Y", -2.27, 1.27, -0.15], ["Y", 0.02, -2.64, 0.0], ["Y", 2.18, 1.5, 0.04], ["Y", -0.12, 0.08, 2.81], ["F", -0.08, 2.53, -1.26], ["F", 1.83, -1.68, -1.33], ["F", -2.44, -0.88, -1.28], ["O", -0.04, -2.04, 2.23], ["O", 1.7, 1.16, 2.28], ["O", -2.02, 1.18, 2.16], ["F", 2.08, 1.01, -2.26], ["F", -0.35, -2.3, -2.37], ["F", -1.99, 1.22, -2.51], ["O", 3.72, -0.01, 0.39], ["O", -2.1, -3.18, 0.35], ["O", -2.04, 3.37, 0.47]]}}}, "notes": {"on all the methods": ["Charges from +6 to −4 were calculated, in a supercell of 66 atoms whose images lie 10.0 Å apart. There, at one mean-value k-point, away from Γ, VASP relaxed 202 defect structures with PBEsol, and then, with r²SCAN, the best at each charge that the defect held. A relaxation stops, often at its first step in the second functional, once it is predicted to gain under 4 meV more in the first or 8 meV in the second (16 after its first step), and that gain is counted. One that runs out of steps may have up to 50 meV left. The size correction (after Kumagai and Oba) uses a static permittivity of 11.8 to 12.6 by axis. Of the structures in PBEsol, 116 began from random distortions, at charges of +6, +5, +4, +3, +2, +1, 0, −1, −2, −3 and −4. Where PBEsol left other forms near the best there, the lowest few were relaxed in r²SCAN too. Last, nine in PBEsol began from the best structure of a nearby charge. That stage, with its finds carried to nearby charges, lowered the first supercell's own state by 0.59 eV at +6, 0.69 eV at +5, 0.83 eV at +4, 0.24 eV at +3, 0.05 eV at −3 and 0.05 eV at −4. Since the first supercell's size can decide between close structures, five more of them, at charges of +6, +5, +4 and +2, were relaxed in r²SCAN in a larger one too. So were three that came of relaxing a winner's structure at a nearby charge in the first supercell, at charges of +6 and +2. For the charge +6 such a structure lies 1.31 eV (20% of HSE06's gap) below the earlier choice there, and 0.98 eV below it in the first supercell. It began from a structure that had won at +5, and takes the earlier one's place in both cells. For the charge +5 such a structure lies 0.15 eV (2% of HSE06's gap) below the earlier choice there, and 0.05 eV above it in the first supercell. It takes that one's place in both cells. For the charge +4 such a structure lies 0.44 eV (7% of HSE06's gap) below the earlier choice there, and 0.05 eV above it in the first supercell. It takes that one's place in both cells. A structure that was replaced didn't go on to the hybrids, in which it could be the lower.", "No charge more positive than +6 was calculated, though it may reach one, so a level may be missing, and the formation energy too high.", "An electron that might trap itself beside it wasn't sought.", "Only the nearest neighbours are listed, so longer bonds may be left out.", "Every value leaves out spin–orbit coupling, which in r²SCAN hardly changes the host's gap.", "The host was relaxed with its symmetry kept. On a coarser k-mesh that both codes took, VASP's gap with the supercell's PAW files differs from our DFT code's in HSE06 by −0.002 eV (+0.0%), and in DD-RSH-CAM by +0.013 eV (+0.2%).", "DD-RSH-CAM's share of exact exchange comes from the electronic permittivity in r²SCAN, and wasn't made self-consistent. Fitted to the screening in the random-phase approximation on r²SCAN's bands, its inverse range is 1.47 Å⁻¹.", "The search can still miss a lower structure. In 91 settled defects of a random sample, twelve further random starting structures at each charge that they held lowered the least energy at some Fermi level by over 0.1 eV in 11, in r²SCAN's first supercell. The median of those falls was 0.4 eV (17% of the gap), and the largest 1.9 eV. Counting unstable charges too, 27 of 424 states fell by over 0.1 eV. This record's values include no such further random structures.", "At a charge of +3, −3 and −4, the stage with random starts replaced the search's earlier state, for a gain of under 0.5 eV. That earlier state didn't go on to any larger supercell or hybrid, where it could be the lower. ", "To scale any error here, 0.1 eV is 1.5% of this crystal's gap in HSE06. The tests and other runs of ours that the methods' notes cite mostly used earlier builds of the programs."], "on r²SCAN": ["Aligned by the mean electrostatic potential, HSE06's valence-band top lies 0.74 eV below r²SCAN's, and its conduction-band bottom 0.39 eV above r²SCAN's, whose gap is 5.50 eV with the supercell's settings. Unless it is said below, a deep level stays put while those edges move, so its depth changes by that edge's shift.", "With r²SCAN, VASP also relaxed the states that are stable or nearly so in a larger supercell, of 132 atoms whose images lie 12.8 Å apart, and corrected them likewise. That changed their energies by −0.19 eV at +6, −0.34 eV at +5, −0.13 eV at +4, −0.11 eV at +3, −0.18 eV at +2, −0.07 eV at +1, −0.07 eV at 0, −0.01 eV at −1, +0.10 eV at −2, +0.26 eV at −3 and +0.38 eV at −4. The results include those changes, while the structures and the relaxation that follows a capture are the first cell's. Any other charge takes the change of the nearest one that was repeated, or of that one's earlier structure where the larger cell chose another. Counting from the valence-band top, and with the structures that the larger cell chose, the first cell alone gave (+6/+4) at 1.43 eV; (+4/+2) at 1.68 eV; (+2/0) at 1.91 eV; (0/−1) at 5.84 eV; (−1/−2) at 5.99 eV; (−2/−3) at 6.25 eV; (−3/−4) at 6.44 eV. A still larger cell might move (−1/−2), (−2/−3) and (−3/−4) by up to as much again, either way.", "The level (+6/+4) takes more than one electron at once (negative U), and there the charge +5 lies 0.69 eV higher. The level (+4/+2) takes more than one electron at once (negative U), and there the charge +3 lies 0.62 eV higher. The level (+2/0) takes more than one electron at once (negative U), and there the charge +1 lies 0.32 eV higher.", "At a charge of 0, it has 4 Y at 2.56 to 2.76 Å, 3 F at 2.78 to 2.82 Å and 3 O at 3.06 to 3.12 Å, where O had 4 Y at 2.26 Å, 3 F at 2.72 Å and 3 O at 2.78 Å, and lies 0.5 Å off the site. At a charge of −1, with one unpaired electron, it has 4 Y at 2.57 to 2.76 Å, 3 F at 2.80 to 2.85 Å and 2 O at 3.03 to 3.08 Å, where O had 4 Y at 2.26 Å, 3 F at 2.72 Å and 2 O at 2.78 Å, and lies 0.5 Å off the site. At a charge of −2, it has 4 Y at 2.58 to 2.77 Å, 3 F at 2.80 to 2.86 Å and 2 O at 3.02 to 3.09 Å, where O had 4 Y at 2.26 Å, 3 F at 2.72 Å and 2 O at 2.78 Å, and lies 0.5 Å off the site. At a charge of −3, with one unpaired electron and 49% of the atoms' spin on three Y, it has 4 Y at 2.59 to 2.79 Å, 3 F at 2.83 to 2.89 Å and 2 O at 3.06 Å, where O had 4 Y at 2.26 Å, 3 F at 2.72 Å and 2 O at 2.78 Å, and lies 0.5 Å off the site.", "At a charge of +2 the defect can capture an electron from the conduction-band bottom, which frees 4.35 eV. The atoms then move, by 6.0 amu^½ Å in mass-weighted distance, and give 2.88 eV to phonons, so the emission peaks at 1.47 eV. Of that relaxation, 0.43 eV is the correction for the cell's size, mostly for the ions' polarisation beyond it. The motion and its forces are only those within the cell. By the forces that set off that motion, the phonons' mean energy is 44 meV, and so the Huang–Rhys factor is 65. That makes the band 0.84 eV wide at half its height in the cold, and 1.01 eV at 300 K. The two states' parabolas cross 0.19 eV up, which is the classical barrier to capture without light. Any error in HSE06's gap passes into these energies. This capture is at the level (+2/+1), 2.29 eV above the valence-band top and 4.35 eV below the conduction-band bottom. That isn't among the levels above, since the state at a charge of +1 misses being stable by 0.32 eV where it comes nearest. In that state, with one unpaired electron and 80% of the atoms' spin on one Se and one O, it has 4 Y at 2.59 to 2.80 Å, 3 O at 2.71 to 3.03 Å and 3 F at 2.77 to 2.81 Å, where O had 4 Y at 2.26 Å, 3 F at 2.72 Å and 3 O at 2.78 Å, and lies 0.3 Å off the site. Stiff modes rule the phonons' mean energy, so the Huang–Rhys factor is a lower bound. The electron is taken from its band's edge, though by this method it first traps itself in this crystal, by perhaps 0.66 eV, which would lower the zero-phonon line by as much. In our tests of an earlier version of this method in GaN, emission peaks were 0.15 to 0.9 eV too low, or 4 to 26% of its gap.", "That near the conduction-band bottom, and at so high a charge, (−2/−3) and (−3/−4) may not lie in the gap at all, given the error of the correction for the cell's size. At a charge of +6 the correction for the cell's size is 6.0 eV. It takes the charge as a point, and hasn't been tested here at so high a charge, so what rests on that state is less sure than usual.", "F₂ and O₂ are taken as no richer than at 1000 K and 1 bar, and all else is at 0 K. With the Fermi level less than 1.13 eV above the valence-band top its energy is below zero, so it would form until it had pushed the Fermi level back.", "The size correction reaches 6.0 eV in the first supercell, so the energy at a charge of +6, +5, +4 and +3 is less sure. The level (−2/−3) lies inside r²SCAN's own conduction band, and would leave the gap if it moved with that edge to HSE06's. The level (−3/−4) lies inside r²SCAN's own conduction band, and would leave the gap if it moved with that edge to HSE06's. By this method, the last electron at a charge of −1, −2, −3 and −4 is bound hardly more deeply, if at all, than one that traps itself in the perfect crystal, which gains perhaps 0.66 eV with its self-interaction avoided. So it may belong or pass to the host, and those charges may not be stable. The charges −1 and −3 are stable by 0.10 eV at most, which is within this method's error, so they may not all be stable. Its structure at a charge of +6, +4 and −4 isn't described here, and may differ by bonds that are broken or made. HSE06 often makes so wide a gap too narrow, by a few tenths of an eV or, in the widest, by over 2 eV, so levels may lie further from one edge or both than is given, and one just inside the true gap may be missed. The edges' error also passes into the formation energies of charged states, and of those with a shallow or localised carrier.", "The chemical potentials rest on energies at 0 K in r²SCAN, by our DFT code, of the elements, the host and any competing phases, each relaxed within its symmetry and searched for lower magnetic states in small cells. Those phases were picked from lists of known and predicted crystals by earlier calculations and learned potentials' estimates, so one may have been missed. Unmeasured cells that seem to be only the host with a little of the guest weren't counted.", "The formation energy depends only on the difference between the two chemical potentials, and other pairs may give the same.", "The potentials depend on a compound of which our lists have no measured structure. If it isn't really so stable, the defect would usually cost less.", "Between the charges 0 and −1 this Se's Bader charge changes by only 0.02 e, so the carriers that make that difference probably lie mostly on the host's atoms.", "Between the charges −1 and −2 this Se's Bader charge changes by only 0.02 e, so the carriers that make that difference probably lie mostly on the host's atoms.", "Between the charges −2 and −3 this Se's Bader charge changes by only 0.02 e, so the carriers that make that difference probably lie mostly on the host's atoms.", "Between the charges −3 and −4 this Se's Bader charge changes by only 0.02 e, so the carriers that make that difference probably lie mostly on the host's atoms."], "on HSE06": ["Our DFT code then relaxed the perfect cell and eleven of the defect's structures in HSE06, on the same lattice. The perfect cell's atoms moved by up to 0.01 Å, which gained 0.02 eV, and the defect's structures were given the same moves beforehand. The valence-band top and the gap of 6.64 eV are HSE06's by our DFT code for the crystal's own cell, whose atoms were relaxed likewise, but on a k-mesh and with its symmetry kept. That hardly changed the gap.", "At each structure's end our DFT code searched for a lower electronic state, with the net spin free. The atoms were held in that search, so it can miss a state that is lower only once they have moved. For the states that count it found none more than 0.03 eV lower.", "With r²SCAN, VASP also relaxed the states that are stable or nearly so in a larger supercell, of 132 atoms whose images lie 12.8 Å apart, and corrected them likewise. That changed their energies by −0.19 eV at +6, −0.34 eV at +5, −0.13 eV at +4, −0.11 eV at +3, −0.18 eV at +2, −0.07 eV at +1, −0.07 eV at 0, −0.01 eV at −1, +0.10 eV at −2, +0.26 eV at −3 and +0.38 eV at −4. HSE06 wasn't run in that cell, and its energies at those charges are given the same changes. A still larger cell might move a level by up to as much again, either way. Any other charge takes the change of the nearest one that was repeated, or of that one's earlier structure where the larger cell chose another.", "As the Fermi level rises through the gap, the defect's charge goes from +6 to +4, then +2, then 0, then −1, then −2, then −3, then −4. (+6/+4) lies 1.65 eV above the valence-band top and 4.99 eV below the conduction-band bottom. It takes more than one electron at once (negative U), and there the charge +5 lies 0.86 eV higher. (+4/+2) lies 1.69 eV above the valence-band top and 4.95 eV below the conduction-band bottom. It takes more than one electron at once (negative U), and there the charge +3 lies 0.91 eV higher. (+2/0) lies 2.13 eV above the valence-band top and 4.51 eV below the conduction-band bottom. It takes more than one electron at once (negative U), and there the charge +1 lies 0.54 eV higher. (0/−1) lies 5.96 eV above the valence-band top and 0.68 eV below the conduction-band bottom. (−1/−2) lies 6.13 eV above the valence-band top and 0.51 eV below the conduction-band bottom. (−2/−3) lies 6.43 eV above the valence-band top and 0.21 eV below the conduction-band bottom. (−3/−4) lies 6.57 eV above the valence-band top and 0.07 eV below the conduction-band bottom.", "Counting from the valence-band top, the study from r²SCAN's energies, in the same gap, has (+6/+4) at 1.46 eV; (+4/+2) at 1.65 eV; (+2/0) at 1.96 eV; (0/−1) at 5.90 eV; (−1/−2) at 6.10 eV; (−2/−3) at 6.40 eV; (−3/−4) at 6.56 eV.", "At a charge of 0, it has 4 Y at 2.57 to 2.74 Å, 3 F at 2.79 to 2.83 Å and 3 O at 3.04 to 3.10 Å, where O had 4 Y at 2.26 Å, 3 F at 2.72 Å and 3 O at 2.78 Å, and lies 0.4 Å off the site. At a charge of −1, with one unpaired electron and 51% of the atoms' spin on four Y, it has 4 Y at 2.58 to 2.76 Å, 3 F at 2.80 to 2.85 Å and 3 O at 3.04 to 3.14 Å, where O had 4 Y at 2.26 Å, 3 F at 2.72 Å and 3 O at 2.78 Å, and lies 0.5 Å off the site. At a charge of +2, it has 1 O at 1.83 Å and 3 F at 2.72 to 2.85 Å, where O had 4 Y at 2.26 Å and 3 F at 2.72 Å (of which 4 Y are now 2.61 to 2.89 Å away), and lies 0.4 Å off the site, and one O atom has moved 1.2 Å towards the defect's site. At a charge of −2, it has 4 Y at 2.59 to 2.78 Å, 3 F at 2.80 to 2.87 Å and 3 O at 3.00 to 3.15 Å, where O had 4 Y at 2.26 Å, 3 F at 2.72 Å and 3 O at 2.78 Å, and lies 0.5 Å off the site. At a charge of −3, with one unpaired electron and 54% of the atoms' spin on four Y, it has 4 Y at 2.60 to 2.80 Å, 3 F at 2.82 to 2.89 Å and 2 O at 3.06 Å, where O had 4 Y at 2.26 Å, 3 F at 2.72 Å and 2 O at 2.78 Å, and lies 0.5 Å off the site.", "The defect's own relaxation in HSE06 gained 0.04 eV at +6, 0.06 eV at +5, 0.05 eV at +4, 0.03 eV at +3, 0.02 eV at +2, 0.01 eV at +1, 0.00 eV at 0, 0.01 eV at −1, 0.01 eV at −2, 0.02 eV at −3 and 0.02 eV at −4.", "At a charge of −1 the defect can capture a hole from the valence-band top, which frees 5.96 eV. The atoms then move, by 3.2 amu^½ Å in mass-weighted distance, and give 1.13 eV to phonons, so the emission peaks at 4.84 eV. Of that relaxation, 0.28 eV is the correction for the cell's size, mostly for the ions' polarisation beyond it. The motion and its forces are only those within the cell. By the forces that set off that motion, the phonons' mean energy is 57 meV, and so the Huang–Rhys factor is 20. That makes the band 0.60 eV wide at half its height in the cold, and 0.67 eV at 300 K. The two states' parabolas cross 5.2 eV up, which is the classical barrier to capture without light. Any error in HSE06's gap passes into these energies. Stiff modes rule the phonons' mean energy, so the Huang–Rhys factor is a lower bound. This hybrid's light, as it's calculated here, wasn't checked against measurement.", "That near the conduction-band bottom, and at so high a charge, (−2/−3) and (−3/−4) may not lie in the gap at all, given the error of the correction for the cell's size. At a charge of +6 the correction for the cell's size is 4.6 eV. It takes the charge as a point, and hasn't been tested here at so high a charge, so what rests on that state is less sure than usual.", "The charges −1 and −3 are stable by 0.08 eV at most, which is within this method's error, so they may not all be stable. In the study in r²SCAN, the last electron at a charge of −1, −2, −3 and −4 is bound hardly more deeply, if at all, than one that traps itself in the perfect crystal, which gains perhaps 0.66 eV with its self-interaction avoided. So it may belong or pass to the host, and those charges may not be stable. HSE06 often makes so wide a gap too narrow, by a few tenths of an eV or, in the widest, by over 2 eV, so levels may lie further from one edge or both than is given, and one just inside the true gap may be missed."], "on DD-RSH-CAM": ["Our DFT code then relaxed the perfect cell and eleven of the defect's structures in DD-RSH-CAM, on the same lattice. The perfect cell's atoms moved by up to 0.01 Å, which gained 0.02 eV, and the defect's structures were given the same moves beforehand. The valence-band top and the gap of 8.52 eV are DD-RSH-CAM's by our DFT code for the crystal's own cell, whose atoms were relaxed likewise, but on a k-mesh and with its symmetry kept. That hardly changed the gap. DD-RSH-CAM's share of exact exchange falls from 100% at short range to 31% at long range, which is the inverse of the crystal's electronic permittivity, and is half way between at 0.3 Å.", "At each structure's end our DFT code searched for a lower electronic state, with the net spin free. The atoms were held in that search, so it can miss a state that is lower only once they have moved. For the states that count it found none more than 0.03 eV lower.", "With r²SCAN, VASP also relaxed the states that are stable or nearly so in a larger supercell, of 132 atoms whose images lie 12.8 Å apart, and corrected them likewise. That changed their energies by −0.19 eV at +6, −0.34 eV at +5, −0.13 eV at +4, −0.11 eV at +3, −0.18 eV at +2, −0.07 eV at +1, −0.07 eV at 0, −0.01 eV at −1, +0.10 eV at −2, +0.26 eV at −3 and +0.38 eV at −4. DD-RSH-CAM wasn't run in that cell, and its energies at those charges are given the same changes. A still larger cell might move a level by up to as much again, either way. Any other charge takes the change of the nearest one that was repeated, or of that one's earlier structure where the larger cell chose another.", "As the Fermi level rises through the gap, the defect's charge goes from +6 to +2, then 0, then −1, then −2, then −3, then −4. (+6/+2) lies 2.89 eV above the valence-band top and 5.63 eV below the conduction-band bottom. It takes more than one electron at once (negative U), and there the charge +5 lies 1.14 eV higher, +4 lies 0.15 eV higher and +3 lies 1.17 eV higher. (+2/0) lies 3.35 eV above the valence-band top and 5.18 eV below the conduction-band bottom. It takes more than one electron at once (negative U), and there the charge +1 lies 0.63 eV higher. (0/−1) lies 7.22 eV above the valence-band top and 1.31 eV below the conduction-band bottom. (−1/−2) lies 7.44 eV above the valence-band top and 1.09 eV below the conduction-band bottom. (−2/−3) lies 7.68 eV above the valence-band top and 0.84 eV below the conduction-band bottom. (−3/−4) lies 7.85 eV above the valence-band top and 0.67 eV below the conduction-band bottom.", "Counting from the valence-band top, the study from r²SCAN's energies, in HSE06's gap of 6.6 eV, has (+6/+4) at 1.46 eV; (+4/+2) at 1.65 eV; (+2/0) at 1.96 eV; (0/−1) at 5.90 eV; (−1/−2) at 6.10 eV; (−2/−3) at 6.40 eV; (−3/−4) at 6.56 eV. That puts (+6/+4) 5.18 eV, (+4/+2) 4.98 eV, (+2/0) 4.67 eV, (0/−1) 0.74 eV, (−1/−2) 0.54 eV, (−2/−3) 0.24 eV and (−3/−4) 0.07 eV below HSE06's conduction-band bottom.", "At a charge of 0, it has 4 Y at 2.57 to 2.76 Å, 3 F at 2.81 to 2.86 Å and 3 O at 3.05 to 3.12 Å, where O had 4 Y at 2.26 Å, 3 F at 2.72 Å and 3 O at 2.77 Å, and lies 0.5 Å off the site. At a charge of −1, with one unpaired electron and 52% of the atoms' spin on four Y, it has 4 Y at 2.59 to 2.79 Å, 3 F at 2.82 to 2.88 Å and 2 O at 3.05 to 3.09 Å, where O had 4 Y at 2.26 Å, 3 F at 2.72 Å and 2 O at 2.77 Å, and lies 0.5 Å off the site. At a charge of +2, it has 1 O at 1.80 Å and 3 F at 2.76 to 2.87 Å, where O had 4 Y at 2.26 Å and 3 F at 2.72 Å (of which 4 Y are now 2.63 to 2.92 Å away), and lies 0.4 Å off the site, and one O atom has moved 1.3 Å towards the defect's site. At a charge of −2, it has 4 Y at 2.60 to 2.79 Å, 3 F at 2.83 to 2.90 Å and 3 O at 3.02 to 3.16 Å, where O had 4 Y at 2.26 Å, 3 F at 2.72 Å and 3 O at 2.77 Å, and lies 0.5 Å off the site. At a charge of −3, with one unpaired electron and 54% of the atoms' spin on four Y, it has 4 Y at 2.62 to 2.81 Å, 3 F at 2.85 to 2.92 Å and 3 O at 3.05 to 3.19 Å, where O had 4 Y at 2.26 Å, 3 F at 2.72 Å and 3 O at 2.77 Å, and lies 0.5 Å off the site.", "At a charge of +4 it can rearrange, but the best such structure that was found misses being stable by 0.15 eV where it comes nearest: it has 2 O at 1.78 Å and 1 F at 2.72 Å, where O had 4 Y at 2.26 Å and 3 F at 2.72 Å (of which 4 Y are now 2.79 to 4.38 Å away and 2 F are now 3.79 Å away), and lies 1.9 Å off the site.", "The defect's own relaxation in DD-RSH-CAM gained 0.19 eV at +6, 0.18 eV at +5, 0.18 eV at +4, 0.09 eV at +3, 0.07 eV at +2, 0.06 eV at +1, 0.02 eV at 0, 0.04 eV at −1, 0.04 eV at −2, 0.05 eV at −3 and 0.06 eV at −4.", "At a charge of −1 the defect can capture a hole from the valence-band top, which frees 7.22 eV. The atoms then move, by 3.3 amu^½ Å in mass-weighted distance, and give 1.24 eV to phonons, so the emission peaks at 5.98 eV. Of that relaxation, 0.28 eV is the correction for the cell's size, mostly for the ions' polarisation beyond it. The motion and its forces are only those within the cell. By the forces that set off that motion, the phonons' mean energy is 59 meV, and so the Huang–Rhys factor is 21. That makes the band 0.64 eV wide at half its height in the cold, and 0.71 eV at 300 K. The two states' parabolas cross 7.2 eV up, which is the classical barrier to capture without light. Any error in DD-RSH-CAM's gap passes into these energies. Stiff modes rule the phonons' mean energy, so the Huang–Rhys factor is a lower bound. This hybrid's light, as it's calculated here, wasn't checked against measurement.", "At a charge of +6 the correction for the cell's size is 4.6 eV. It takes the charge as a point, and hasn't been tested here at so high a charge, so what rests on that state is less sure than usual.", "The charges −1, −2 and −3 are stable by 0.12 eV at most, which is within this method's error, so they may not all be stable. In the study in r²SCAN, the last electron at a charge of −1, −2, −3 and −4 is bound hardly more deeply, if at all, than one that traps itself in the perfect crystal, which gains perhaps 0.66 eV with its self-interaction avoided. So it may belong or pass to the host, and those charges may not be stable. In our tests on oxides of Zn, Cd or main-group metals, DD-RSH-CAM's gap was usually wider than the measured one, in nine of them by 0.7 eV on average. So this gap may be too wide, and levels may lie nearer one edge or both than is given."]}, "run_times": ["HSE06 single point, with a search for lower states, in our DFT code, 2 runs (66 atoms): 251 to 266 s each on 8 vCPUs (AMD EPYC).", "HSE06 relaxation, with a search for lower states, in our DFT code, 12 runs (66 atoms): 174 to 2,478 s each on 8 vCPUs (AMD EPYC, Intel Xeon).", "HSE06 band edges of the host in our DFT code (6 atoms): 12 s on 16 vCPUs (AMD EPYC).", "HSE06 relaxation of the host's own cell in our DFT code (6 atoms): 43 s on 8 vCPUs (AMD EPYC).", "HSE06 band edges of the host in our DFT code (6 atoms): 22 s on 8 vCPUs (AMD EPYC).", "DD-RSH-CAM single point, with a search for lower states, in our DFT code, 2 runs (66 atoms): 336 to 415 s each on 8 vCPUs (AMD EPYC, Intel Xeon).", "DD-RSH-CAM relaxation, with a search for lower states, in our DFT code, 12 runs (66 atoms): 368 to 5,511 s each on 8 vCPUs (AMD EPYC, Intel Xeon).", "DD-RSH-CAM band edges of the host in our DFT code (6 atoms): 27 s on 16 vCPUs (AMD EPYC).", "DD-RSH-CAM relaxation of the host's own cell in our DFT code (6 atoms): 59 s on 8 vCPUs (AMD EPYC).", "DD-RSH-CAM band edges of the host in our DFT code (6 atoms): 104 s on 8 vCPUs (Intel Xeon).", "HSE06 single point of a reference in our DFT code, 2 runs (2 to 3 atoms): 10 to 26 s each on 8 vCPUs (AMD EPYC).", "r²SCAN single point, with a search for lower states, in our DFT code, 9 runs (66 atoms): 31 to 147 s each on 8 vCPUs (AMD EPYC, Intel Xeon).", "r²SCAN single point of a reference in our DFT code, 2 runs (2 to 3 atoms): 12 to 14 s each on 8 vCPUs (AMD EPYC, Intel Xeon).", "G₀W₀ of the host in our DFT code (6 atoms): 42 s on 16 vCPUs (AMD EPYC).", "G₀W₀ of a doped supercell in our DFT code, 5 runs (66 atoms): 63 to 138 s each on 16 vCPUs (Intel Xeon)."]}